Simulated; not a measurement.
{"formula": "AgCrP2S6", "space_group": "P2/c", "property": "magnetic ground state among collinear orders", "method": {"name": "r²SCAN+rVV10", "program": "dft", "known_error": "On insulators without a U in our tests, it told rightly whether a magnet has a net moment or is an antiferromagnet in 124 of 135, missed measured ordered moments by 0.4 μB on average, and gave an order to 9 of 22 that really have none."}, "notes": ["The moments are spins alone, and a site's is that within a sphere whose radius is about 0.4 of its atom's shortest bond.", "Without a U, the gap in r²SCAN+rVV10 of a compound with moments on an open d shell can be several times too narrow."], "caution": "Some of these results are doubtful; see the notes after them.", "structure": {"cell": {"a": 6.763, "b": 10.6, "c": 5.877, "beta": 105.82}, "sites": [["Ag", "2e", 0, 0.0626, 0.25], ["Cr", "2e", 0, 0.4217, 0.25], ["P", "4g", 0.1695, 0.2536, 0.797], ["S", "4g", 0.2282, 0.4232, 0.9913], ["S", "4g", 0.2375, 0.2696, 0.4825], ["S", "4g", 0.2847, 0.1033, 0.9818]], "relaxed_in": "r²SCAN+rVV10", "starting_structure": "a measured one from the Crystallography Open Database"}, "values": {"magnetic_order": "antiferromagnetic", "kind_of_order_is_decided_in_this_method": true, "net_moment_μB_per_formula_unit": 0.0, "site_moments_μB": {"Cr": [2.7, -2.7]}, "list_of_orders": [{"order": "the ground state's order (spins opposed in all of the Cr–Cr pairs at 3.43 Å, none at 6.78 Å and none at 9.31 Å)", "energy_meV_per_magnetic_atom": -23}, {"order": "spins opposed in all of the Cr–Cr pairs at 3.43 Å, none at 6.78 Å and all at 9.31 Å", "energy_meV_per_magnetic_atom": -23}, {"order": "spins opposed in all of the Cr–Cr pairs at 3.43 Å, all at 6.78 Å and none at 9.31 Å", "energy_meV_per_magnetic_atom": -23}, {"order": "spins opposed in all of the Cr–Cr pairs at 3.43 Å, all at 6.78 Å and all at 9.31 Å", "energy_meV_per_magnetic_atom": -23}, {"order": "parallel spins", "energy_meV_per_magnetic_atom": 0}]}, "ground_state": {"method": "r²SCAN+rVV10", "program": "dft", "energy_above_hull_meV_per_atom": 0}, "notes_on_the_results": {"notes": ["By their coarse meshes of k-points, the list's energies can be several meV off.", "Spins are opposed in all of the Cr–Cr pairs at 3.37 Å. The spins form (010) layers 1.7 to 8.9 Å apart, two up and two down.", "This is the lowest state found from 11 collinear starts. The list's distances and energies, per Cr, are from rougher runs with fewer k-points, on the structure relaxed from parallel spins. With the two compared states relaxed and with the full k-points, this state lies 33 meV per Cr below parallel spins. The list leaves out further states, from −6.8 up."]}}